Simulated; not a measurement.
{"formula": "K2MoCl6", "space_group": "C2/m", "property": "relaxed structure and formation energy", "method": {"name": "r²SCAN+U+rVV10 (U = 2.7 eV on Mo)", "program": "dft", "known_error": "On oxides and halides with a U in our tests, it missed measured formation enthalpies by 0.03 eV per atom and volumes by 2% on average. Its competing phases and elements may have used one too. Put on one zero, their energies agreed within 0.13 meV per atom in nine of ten, but about one magnetic run in fifty ended in another state."}, "notes": ["A learned potential took the relaxation's first steps, and DFT finished it. No distortion of lower symmetry was looked for, except any that an order of spins or orbitals brings, so the crystal may be unstable against one.", "The hull is built from a list of measured and predicted phases of these elements, in the same method. Most of those were relaxed by a learned potential and then loosely by DFT, which in a few left the potential's cell as it was.", "The energies of the metals with a U, and of O₂, F₂ and Cl₂, each have a shift that is fitted to measured formation enthalpies.", "A label such as Cl1 counts that element's sites, in the structure's order.", "The formation energy is relative to bcc K, Mo's fitted energy and Cl₂'s fitted energy.", "A real form can lie above another if it is made at high pressure or temperature. DFT can also misrank two forms, as r²SCAN puts rutile above anatase, and hcp Co above bcc.", "Its gap is called direct or indirect in the zone of the magnetic cell, which is twice as large as the crystal's primitive cell and folds its bands.", "r²SCAN+U+rVV10 can choose the wrong magnetic order, or give one to a crystal that really has none.", "With a U, an order of the d orbitals can distort a crystal far more than it really does."], "caution": "Some of these results are doubtful; see the notes after them.", "values": {"formation_energy_eV_per_atom": -1.668, "energy_above_hull_meV_per_atom": 8, "band_gap_eV": 1.2, "gap_is_direct": false, "least_direct_gap_eV": 1.41, "density_g_per_cm3": 2.75, "volume_Å3_per_atom": 25.96, "magnetic_order": "antiferromagnetic", "kind_of_order_is_decided_in_this_method": true, "net_moment_μB_per_formula_unit": 0.0, "dimensions_of_bonding": 3, "is_polar": false, "nearest_neighbours_Å": {"Mo–Cl": 2.37, "K–Cl": 3.18}, "neighbours": {"K": "11 Cl at 3.18 to 3.61 Å [1 more Cl at 3.98 Å]", "Mo": "6 Cl (2 at 2.37 and 4 at 2.40 Å) [MoCl₆ octahedron]", "Cl1": "1 Mo at 2.37 Å and 3 K (1 at 3.18 and 2 at 3.48 Å)", "Cl2": "1 Mo at 2.40 Å and 4 K (2 at 3.28, 1 at 3.57 and 1 at 3.61 Å)"}, "lowest_mixture_of_other_formulas": [{"formula": "K3MoCl6", "space_group": "P2_1/c", "share_of_atoms": 0.556, "formation_energy_eV_per_atom": -1.921, "structure_is_from": "the Materials Project"}, {"formula": "KMoCl6", "space_group": "C2/c", "share_of_atoms": 0.444, "formation_energy_eV_per_atom": -1.265, "structure_is_by_analogy": true}], "energy_above_that_mixture_meV_per_atom": -39}, "measured": ["The calculation began from the structure of COD 1535942 (Journal of the Chemical Society, page 4643, 1962).", "Measured on K2MoCl6 (Fm-3m): formation enthalpy -1475 kJ/mol (single crystal, 298 K).", "Measured on K2MoCl6 (Fm-3m): formation enthalpy -1464 kJ/mol, or -1.686 eV/atom.", "Measured on K2MoCl6 (Fm-3m): volume 26.55 Å³/atom (diffraction)."], "structure": {"cell": {"a": 11.759, "b": 6.939, "c": 7.168, "beta": 126.97}, "sites": [["K", "4i", 0.2475, 0, 0.7406], ["Mo", "2a", 0, 0, 0], ["Cl", "4i", 0.2496, 0, 0.2985], ["Cl", "8j", 0.0284, 0.2428, 0.7917]], "relaxed_in": "r²SCAN+U+rVV10 (U = 2.7 eV on Mo)", "before_relaxation": {"source": "a measured one from the Crystallography Open Database", "space_group": "Fm-3m", "cell": {"a": 9.85}, "sites": [["K", "8c", 0.25, 0.25, 0.25], ["Mo", "4a", 0, 0, 0], ["Cl", "24e", 0.235, 0, 0]]}}, "notes_on_the_results": {"notes": ["The crystal's relaxation began in space group Fm-3m with 9 atoms in the primitive cell, and didn't keep that symmetry.", "The crystal lies 8 meV per atom above another structure of this formula, one from our own calculations in space group I4/m. That structure has a formation energy of −1.676 eV per atom and 25.9 Å³ per atom, and is listed with 9 atoms in its primitive cell. On its own mesh of k-points, that structure's gap is 1.1 eV in r²SCAN+U+rVV10 (a full calculation may find another magnetic order, and a gap that differs by about 1 eV).", "Another structure of this formula, a measured one (COD 1535942) in space group Fm-3m, lies 3 meV per atom above the crystal, which counts as a tie, and has nearly the same volume.", "Occupations of the d shells' natural orbitals, out of 1 for each spin, with U = 2.7 eV on Mo: Mo, majority 0.99, 0.98, 0.45, 0.43, 0.29 and minority 0.39, 0.38, 0.20, 0.15 × 2.", "The electrons with a U may settle in several states, and this is the lowest that a search found in this cell. The orbitals with a U have less symmetry than the starting structure, and the atoms were free to follow.", "The gap in r²SCAN+U+rVV10 may be too narrow, but a U on Mo or W can also open a gap in a crystal that is really a metal."]}, "run_times": {"relaxation_and_ground_state": ["r²SCAN+U+rVV10 single point, 2 runs (9 atoms, spin-polarised): 19 s (4×4×4 k-mesh) and 29 s (50 k-points) on 4 vCPUs (AMD EPYC).", "r²SCAN+U+rVV10 search for the lowest filling of the orbitals, 3 runs (spin-polarised, light settings): from 43 s (18 atoms, 8 k-points) to 2.6 min (9 atoms, 16 k-points) on 4 vCPUs (AMD EPYC), summing to 5.1 min.", "r²SCAN+U+rVV10 single point, 12 runs (9 atoms): from 8 s (4×4×4 k-mesh, spin-polarised) to 18 s (50 k-points, spin-polarised) on 4 vCPUs (AMD EPYC), summing to 2.8 min.", "r²SCAN+U+rVV10 single point, 12 runs (spin-polarised): from 7 s (9 atoms, 96 k-points, light settings) to 27 s (18 atoms, 96 k-points) on 16 vCPUs (AMD EPYC), summing to 2.2 min.", "r²SCAN+U+rVV10 relaxation, 3 runs (9 atoms, spin-polarised): from 9 s (5×5×5 k-mesh, 5 steps) to 37 s (108 k-points, 11 steps) on 16 vCPUs (AMD EPYC), summing to 56 s.", "r²SCAN+U+rVV10 single point with band energies, 3 runs (18 atoms, 96 k-points, spin-polarised): from 21 s (bands at 51 k-points) to 34 s (bands at 88 k-points) on 16 vCPUs (AMD EPYC), summing to 81 s.", "Together these used 1.8 vCPU-hours."]}}